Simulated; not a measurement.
{"formula": "AuSn2As3", "space_group": "Cc", "property": "Mössbauer parameters", "of": {"nucleus": "197Au"}, "method": {"name": "r²SCAN+rVV10", "program": "dft", "known_error": "Those of linear gold(I) were 11 to 38% too small, and those of square-planar gold(III) up to 1.9 mm/s off, most of all where the measured one is near zero."}, "notes": ["Spin–orbit coupling is left out, which can move the gradients at and beside Au and Sn. In our tests it moved some heavy elements' by next to nothing, and Bi's in Bi₂Se₃ by over half."], "values": {"sites": {"Au": {"isomer_shift_mm_per_s": null, "quadrupole_splitting_mm_per_s": 1.16, "Vzz_1e21_V_per_m2": 9.97, "asymmetry": 0.77, "Vzz_axis": "at 82° to its shortest bond (to As)"}}}, "structure": {"cell": {"a": 7.327, "b": 12.757, "c": 7.386, "beta": 109.32}, "sites": [["Au", "4a", 0, 0.0886, 0], ["Sn", "4a", 0.0102, 0.248, 0.5214], ["Sn", "4a", 0.0296, 0.4201, 0.021], ["As", "4a", 0.3713, 0.0828, 0.1395], ["As", "4a", 0.3955, 0.2514, 0.6383], ["As", "4a", 0.4061, 0.4266, 0.1454]], "relaxed_in": "r²SCAN+rVV10", "starting_structure": "a calculated one from the Alexandria database"}, "ground_state": {"method": "r²SCAN+rVV10", "program": "dft", "energy_above_hull_meV_per_atom": 58, "magnetic_order": "none"}, "notes_on_the_results": {"notes": ["The parameters are for atoms at rest. Velocities are for the γ ray of 77.3 keV. The splitting has the sign of eQVzz, for the ground level's tabulated quadrupole moment Q of +547 mb (Stone, IAEA, INDC(NDS)-0833, 2021).", "At Au the isomer shift comes out as +1.01 mm/s.", "By Löwdin's projections in the DFT code, Au's d orbitals hold 9.67 electrons, and dxy + dx²−y² − (dxz + dyz)/2 − dz² is −0.01, with z along the axis of Vzz. These counts move charge from anions to cations, so they compare only between sites with like neighbours, and to about 0.03 electron. A positive imbalance makes Vzz more positive, but uneven p orbitals, which aren't counted, often outweigh it.", "The isomer shift is against a source in Pt, from the density at the nucleus by a straight line that is fitted to the measured shifts of 12 sites. It misses those by nearly a fifth of their range, so the shift isn't given as a value."]}, "run_times": {"this_property": ["r²SCAN+rVV10 single point with electric field gradients (12 atoms, 576 k-points): 50 s on 16 vCPUs (Intel Xeon).", "r²SCAN+rVV10 single point with electric field gradients on a coarser k-mesh as a check (12 atoms, 288 k-points): 2.4 min on 4 vCPUs (Intel Xeon).", "r²SCAN+rVV10 single point (12 atoms, 288 k-points): 42 s on 16 vCPUs (AMD EPYC).", "Together these used 34 vCPU-minutes."]}}